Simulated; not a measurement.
{"formula": "TlUO3F", "space_group": "P2_1/m", "property": "band gap", "method": {"name": "HSE06, without phonons or spin–orbit coupling, but for the values that name the coupling", "program": "dft", "known_error": ""}, "notes": ["HSE06's band edges were sought on its k-mesh, at points where the ground state's bands lie at or near their edges, and where its own levels pointed to a narrower gap. So a place that symmetry doesn't fix is usually taken from those bands, and is only rough.", "The change that spin–orbit coupling makes to the gap is from HSE06 made self-consistent with it.", "In our tests on five halides of Tl or Pb, HSE06's gap with the coupling was 0.4 to 1.0 eV narrower than the measured one.", "Coordinates of k are in the reciprocal axes of the conventional cell."], "caution": "The crystal's structure or ground state is in some doubt; see the notes after the results.", "structure": {"cell": {"a": 7.297, "b": 4.115, "c": 8.337, "beta": 127.24}, "sites": [["Tl", "2e", 0.2446, 0.25, 0.2543], ["U", "2e", 0.2767, 0.25, 0.7744], ["O", "2e", 0.085, 0.25, 0.8505], ["O", "2e", 0.4514, 0.25, 0.6813], ["O", "2e", 0.5697, 0.25, 0.1059], ["F", "2e", 0.9775, 0.25, 0.4115]], "relaxed_in": "r²SCAN", "starting_structure": "a calculated one, made by putting other elements into a structure from the Materials Project or the Crystallography Open Database and relaxing it with the learned potential PET-OMat"}, "values": {"band_gap_eV": 3.64, "gap_type": "direct", "valence_top_at": "near k = (0.5, 0.17, 0)", "conduction_bottom_at": "near k = (0.5, 0.17, 0)", "least_direct_gap_eV": 3.64, "band_gap_with_spin_orbit_eV": 3.25, "least_direct_gap_with_spin_orbit_eV": 3.25}, "ground_state": {"method": "r²SCAN", "program": "dft", "energy_above_hull_meV_per_atom": 0, "band_gap_eV": 2.09, "band_gap_with_spin_orbit_eV": 1.7, "magnetic_order": "none"}, "notes_on_the_results": {"notes": ["The valence bands are as high at a point near k = (0.5, 0.1, 0), to within 0.01 eV.", "The conduction bands are as low at a point near k = (0.17, 0.17, 0.33), to within 0.01 eV.", "A uranyl group also absorbs light from about 2.5 eV (Skrodzki et al., 2018, Sci. Rep. 8, 11629), by an excitation within the group, which a band gap leaves out.", "The remaining notes are on the crystal's structure and ground state.", "The crystal's relaxation moved far from the starting structure."]}, "run_times": {"this_property": ["HSE06 single point with band energies, 2 runs (12 atoms): 25 s (16 k-points, bands at 4 k-points) and 2.1 min (54 k-points, bands at 8 k-points) on 16 vCPUs.", "HSE06+SOC single point with band energies (12 atoms, 16 k-points, bands at 4 k-points): 5.2 min on 16 vCPUs (Intel Xeon).", "Together these used 2.1 vCPU-hours."]}}